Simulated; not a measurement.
{"formula": "Ba2FeInO5", "space_group": "Imma", "property": "relaxed structure and formation energy", "method": {"name": "r²SCAN+U (U = 2.5 eV on Fe)", "program": "dft", "known_error": "On oxides and halides with a U in our tests, it missed measured formation enthalpies by 0.03 eV per atom and volumes by 1% on average. Its competing phases and elements may have used any of our builds. Put on one zero, their energies agreed within 0.13 meV per atom in nine of ten, but about one magnetic run in fifty ended in another state."}, "notes": ["The hull is built from a list of measured and predicted phases of these elements, in the same method. Most of those were relaxed by a learned potential and then loosely by DFT, which in a few left the potential's cell as it was.", "The energies of the metals with a U, and of O₂, F₂ and Cl₂, each have a shift that is fitted to measured formation enthalpies.", "A label such as O1 counts that element's sites, in the structure's order.", "The formation energy is relative to bcc Ba, Fe's fitted energy, tetragonal In and O₂'s fitted energy.", "Its gap is called direct or indirect in the zone of the magnetic cell, which is twice as large as the crystal's primitive cell and folds its bands.", "In our tests on oxides, the gap in r²SCAN with a U missed measured ones by 0.5 eV on average, and was about as often too wide as too narrow.", "r²SCAN+U can choose the wrong magnetic order, or give one to a crystal that really has none."], "values": {"formation_energy_eV_per_atom": -2.418, "energy_above_hull_meV_per_atom": 0, "band_gap_eV": 2.32, "gap_is_direct": true, "least_direct_gap_eV": 2.32, "density_g_per_cm3": 6.1, "volume_Å3_per_atom": 15.89, "magnetic_order": "antiferromagnetic", "kind_of_order_is_decided_in_this_method": true, "net_moment_μB_per_formula_unit": 0.0, "dimensions_of_bonding": 3, "is_polar": false, "nearest_neighbours_Å": {"Fe–O": 1.85, "In–O": 2.14, "Ba–O": 2.63}, "neighbours": {"Ba": "9 O at 2.63 to 3.03 Å [1 more O at 3.54 Å]", "Fe": "4 O (2 at 1.85 and 2 at 1.88 Å) [FeO₄ tetrahedron, angles 104 to 128°]", "In": "6 O (4 at 2.14 and 2 at 2.29 Å) [InO₆ octahedron]", "O1": "2 Fe at 1.88 Å (180° apart) and 4 Ba at 2.98 Å", "O2": "2 In at 2.14 Å (170° apart) and 4 Ba (2 at 2.72 and 2 at 2.95 Å)", "O3": "1 Fe at 1.85 Å, 1 In at 2.29 Å (Fe–O–In 143°) and 3 Ba (1 at 2.63 and 2 at 3.03 Å)"}, "shortest_distances_of_other_pairs_Å": {"Ba–Fe": 3.41, "Ba–In": 3.51, "Ba–Ba": 3.71, "Fe–Fe": 3.77, "Fe–In": 3.94}, "lowest_mixture_of_other_formulas": [{"formula": "Ba2Fe2O5", "space_group": "P2_1/c", "share_of_atoms": 0.5, "formation_energy_eV_per_atom": -2.365, "structure_is_from": "the Materials Project"}, {"formula": "Ba3In2O6", "space_group": "I4/mmm", "share_of_atoms": 0.306, "formation_energy_eV_per_atom": -2.494, "structure_is_from": "the Materials Project"}, {"formula": "BaIn2O4", "space_group": "P2_1/m", "share_of_atoms": 0.194, "formation_energy_eV_per_atom": -2.255, "structure_is_from": "OQMD"}], "energy_above_that_mixture_meV_per_atom": -34}, "structure": {"cell": {"a": 5.956, "b": 15.681, "c": 6.125}, "sites": [["Ba", "8h", 0, 0.1183, 0.5043], ["Fe", "4e", 0, 0.25, 0.0613], ["In", "4a", 0, 0, 0], ["O", "4c", 0.25, 0.25, 0.25], ["O", "8g", 0.25, 0.0124, 0.25], ["O", "8h", 0, 0.1436, 0.9293]], "relaxed_in": "r²SCAN+U (U = 2.5 eV on Fe)", "before_relaxation": {"source": "a guess, made by putting other elements into another crystal's structure, and relaxing or resizing it with learned potentials", "space_group": "Ima2", "cell": {"a": 15.64, "b": 6.122, "c": 5.968}, "sites": [["Ba", "8c", 0.1189, 0.0025, 0], ["Fe", "4b", 0.25, 0.5603, 0.0017], ["In", "4a", 0, 0, 0.4994], ["O", "4b", 0.25, 0.7429, 0.2572], ["O", "8c", 0.0129, 0.7495, 0.2498], ["O", "8c", 0.1441, 0.0717, 0.4975]]}}, "notes_on_the_results": {"notes": ["DFT reaches this structure both by itself and after a learned potential has taken the relaxation's first steps. No distortion of lower symmetry was looked for, except any that an order of spins or orbitals brings, so the crystal may be unstable against one.", "The crystal's relaxation began in space group Ima2 with 18 atoms in the primitive cell, and ended within 0.03 Å of the higher symmetry of space group Imma.", "Through its 9 O, Ba shares faces with 3 Ba and 3 In, edges with 3 Ba, 3 Fe and 1 In, and corners with 8 Ba and 1 Fe. Through its 4 O, Fe shares edges with 6 Ba, and corners with 2 Ba, 2 Fe (Fe–O–Fe 180°) and 2 In. Through its 6 O, In shares faces with 6 Ba, edges with 2 Ba, and corners with 2 Fe and 4 In (In–O–In 170°).", "Another structure of this formula, one built by analogy with a form of Ba₂InGaO₅, in space group Ima2, is level with the crystal, and has nearly the same volume.", "Occupations of the d shells' natural orbitals, out of 1 for each spin, with U = 2.5 eV on Fe: Fe, majority 1.00, 0.99 × 3, 0.98 and minority 0.26, 0.23, 0.21, 0.15, 0.13."]}, "run_times": {"relaxation_and_ground_state": ["The learned potential PET-OMat, first guess at the structure, which DFT may not use (18 atoms): 12 s on 4 vCPUs (AMD EPYC).", "r²SCAN+U single point, 8 runs (spin-polarised): from 19 s (18 atoms, 32 k-points, light settings) to 68 s (18 atoms, 32 k-points) on 4 vCPUs, summing to 5.5 min.", "r²SCAN+U single point, 6 runs (36 atoms, spin-polarised): from 13 s (16 k-points, light settings) to 30 s (72 k-points) on 16 vCPUs (AMD EPYC), summing to 2.2 min.", "r²SCAN+U relaxation, 5 runs (spin-polarised): from 14 s (18 atoms, 24 k-points, 4 steps) to 69 s (36 atoms, 18 k-points, 7 steps) on 16 vCPUs (AMD EPYC), summing to 2.6 min.", "r²SCAN+U single point (18 atoms, 32 k-points, light settings): 44 s on 4 vCPUs (Intel Xeon).", "r²SCAN+U single point with band energies, 2 runs (36 atoms, 72 k-points, spin-polarised): 25 s (bands at 4 k-points) and 64 s (bands at 48 k-points) on 16 vCPUs (AMD EPYC).", "Together these used 2.1 vCPU-hours."]}}